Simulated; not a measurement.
{"material": "amorphous Hf₀.₉Al₀.₁O₁.₉₅ on GaN", "family": "amorphous insulators on GaN and silicon carbide", "design": {"channel": "GaN", "host": "Hf", "guest": "Al", "share": 0.1, "nitrogen": 0}, "what": "one cell of amorphous Hf₀.₉Al₀.₁O₁.₉₅", "formula": "Al4Hf31O68", "method": "Quenched from the melt with the learned potential PET-MAD, which also gave the vibrations, and relaxed with its cell in r²SCAN (our DFT code). The gap with vibrations is from one snapshot, so its difference from the gap at rest is noisy. A gap is at Γ. It passes over one filled level for every 20 anions, and up to as many empty ones that are spread over fewer than ten atoms. The optical permittivity is from r²SCAN in VASP.", "check_against_measurements": {"summary": "Barriers for holes were compared with 18 photoemission values from three groups, mostly of simple oxides on GaN. A change of insulator within one group's values was 0.63 eV off, against 1.03 eV for predicting no change, but among the metal oxides alone it was hardly better than predicting no change. Barriers for electrons failed the same check (1.6 eV off, no better than no change), and oxynitrides, the interface's own dipole and the other properties are unchecked.", "properties": {"barrier for holes": {"bar": "missed, with an error in a change of 0.63 eV, where 0.5 was allowed and predicting no change gives 1.03", "least_change_taken_as_resolved": "0.65 eV"}}, "failed": {"barrier for electrons": "an error in a change of 1.63 eV, against a bar of 0.50 and 1.60 for predicting no change"}}, "known_limit": "Against 12 measured cases on GaN and SiC, ten of this method's conduction edges were within about 0.8 eV, as often high as low. MgO's was about 3 eV too low, and that of an oxide of Al and Ti 1.5 eV too high. So a change in the barrier for electrons between insulators was no better than predicting none.", "caveats": ["By our own rule, a cell is partly crystallised if its cations' strongest Bragg peak is over half a perfect crystal's. Glassy ones have 0.15 to 0.4 of it, and some lie between.", "The hybrid's gaps of these glasses can miss those of real films by about 2 eV either way. Silica's is 9.9 eV against a measured 8.9 (Afanas'ev and Stesmans, 2000), and MgO's barriers on GaN are 2.3 eV for holes and 0.1 for electrons, against a measured 1.2 and 2.8 (Supardan and colleagues, 2019)."], "quench_ps": 14.1, "partly_crystallised": false, "density_g_cm3": 8.626, "optical_permittivity_zz": 4.134, "gap_ev": {"r2scan": 4.695, "hse06": 5.797, "dielectric_dependent_pbe0": 6.482, "dielectric_dependent_pbe0_with_vibrations": 6.07}, "cations": {"Al": {"anions_around": 4.75, "median_bond_angstrom": 1.837}, "Hf": {"anions_around": 6.419, "median_bond_angstrom": 2.112}}, "largest_force_left_ev_angstrom": 0.04, "structure_from_learned_potential": {"lattice_angstrom": [[10.914, 0.0, 0.0], [0.0, 10.914, 0.0], [0.0, 0.0, 10.914]], "sites_fractional": [["O", 0.6304, 0.6241, 0.4966], ["Hf", 0.9195, 0.5708, 0.6709], ["Hf", 0.4341, 0.7458, 0.6278], ["Hf", 0.2143, 0.8952, 0.0473], ["O", 0.8133, 0.3795, 0.8886], ["O", 0.3704, 0.8062, 0.1208], ["O", 0.6336, 0.1779, 0.0859], ["Hf", 0.9745, 0.107, 0.1161], ["Hf", 0.246, 0.214, 0.9902], ["Hf", 0.4518, 0.4439, 0.1836], ["O", 0.4125, 0.5384, 0.6459], ["O", 0.3826, 0.2878, 0.0978], ["Hf", 0.3439, 0.035, 0.7545], ["Hf", 0.8041, 0.2741, 0.7303], ["O", 0.1406, 0.3046, 0.8448], ["O", 0.7872, 0.8074, 0.434], ["O", 0.2436, 0.9362, 0.8658], ["O", 0.2072, 0.7165, 0.9679], ["Hf", 0.7174, 0.3138, 0.1837], ["O", 0.9503, 0.1592, 0.7436], ["Hf", 0.5565, 0.7861, 0.0897], ["Al", 0.996, 0.1331, 0.4114], ["O", 0.3542, 0.2114, 0.8318], ["O", 0.2417, 0.377, 0.6164], ["O", 0.0444, 0.901, 0.7017], ["O", 0.0054, 0.4438, 0.3208], ["O", 0.7489, 0.5787, 0.765], ["Hf", 0.7453, 0.9568, 0.331], ["O", 0.8807, 0.0254, 0.4617], ["Hf", 0.0262, 0.6341, 0.3401], ["O", 0.0978, 0.9724, 0.1757], ["O", 0.9077, 0.5774, 0.4798], ["Hf", 0.7044, 0.6577, 0.3346], ["O", 0.5485, 0.293, 0.2705], ["O", 0.8552, 0.7486, 0.6673], ["O", 0.989, 0.2621, 0.5116], ["O", 0.885, 0.2873, 0.1077], ["Hf", 0.9381, 0.6751, 0.0417], ["O", 0.6608, 0.8471, 0.9394], ["O", 0.31, 0.483, 0.9], ["O", 0.6739, 0.8146, 0.2292], ["O", 0.313, 0.0628, 0.0806], ["Hf", 0.3707, 0.3914, 0.7664], ["O", 0.5555, 0.6695, 0.7485], ["O", 0.0029, 0.8334, 0.9449], ["O", 0.6181, 0.4349, 0.0834], ["Al", 0.1313, 0.8961, 0.3167], ["O", 0.8545, 0.0139, 0.2091], ["O", 0.4746, 0.1089, 0.5814], ["Al", 0.3324, 0.6159, 0.9889], ["O", 0.5271, 0.6374, 0.2409], ["O", 0.2202, 0.1192, 0.6312], ["Hf", 0.3255, 0.702, 0.2824], ["O", 0.3773, 0.4301, 0.3438], ["O", 0.3158, 0.5627, 0.1428], ["O", 0.8928, 0.6857, 0.2233], ["O", 0.3889, 0.6785, 0.4607], ["O", 0.5956, 0.0568, 0.3365], ["O", 0.3507, 0.9148, 0.6086], ["Hf", 0.3167, 0.4988, 0.4908], ["O", 0.9747, 0.3967, 0.719], ["O", 0.5984, 0.8646, 0.6359], ["O", 0.1467, 0.7513, 0.2211], ["O", 0.7681, 0.6433, 0.0013], ["O", 0.5407, 0.9743, 0.094], ["Hf", 0.9974, 0.4087, 0.9203], ["Hf", 0.6064, 0.5098, 0.6327], ["Hf", 0.1028, 0.2603, 0.667], ["Hf", 0.9603, 0.9966, 0.8433], ["O", 0.3017, 0.7271, 0.7449], ["O", 0.6821, 0.1683, 0.8185], ["Hf", 0.7026, 0.778, 0.7674], ["Hf", 0.8618, 0.392, 0.4305], ["O", 0.8454, 0.0538, 0.978], ["Hf", 0.6499, 0.5212, 0.9238], ["O", 0.0206, 0.2066, 0.2709], ["Hf", 0.6263, 0.0466, 0.6786], ["O", 0.3847, 0.1474, 0.355], ["O", 0.1126, 0.3057, 0.0711], ["Hf", 0.3051, 0.0353, 0.4721], ["O", 0.7509, 0.4782, 0.2981], ["O", 0.1978, 0.5889, 0.3835], ["Hf", 0.1323, 0.7496, 0.7925], ["O", 0.5132, 0.0118, 0.825], ["O", 0.5555, 0.4127, 0.7996], ["O", 0.0868, 0.0817, 0.9632], ["O", 0.7625, 0.2533, 0.3595], ["O", 0.7749, 0.4148, 0.5988], ["O", 0.7066, 0.1813, 0.5829], ["Hf", 0.6597, 0.0416, 0.9602], ["O", 0.1234, 0.033, 0.4201], ["O", 0.7882, 0.9578, 0.7527], ["O", 0.9989, 0.5039, 0.0841], ["Hf", 0.5691, 0.2181, 0.4481], ["Hf", 0.4692, 0.1278, 0.1841], ["Al", 0.0156, 0.3597, 0.1863], ["O", 0.0424, 0.805, 0.425], ["O", 0.9959, 0.5912, 0.8664], ["O", 0.2937, 0.886, 0.3533], ["O", 0.5248, 0.3694, 0.5376], ["O", 0.5007, 0.6317, 0.9844], ["O", 0.0822, 0.6464, 0.6511], ["Hf", 0.9302, 0.8685, 0.5504]]}, "structure_after_r2scan": {"lattice_angstrom": [[10.829, -0.242, -0.25], [-0.242, 10.928, 0.159], [-0.25, 0.159, 10.959]], "sites_fractional": [["O", 0.616, 0.6086, 0.5076], ["Hf", 0.9185, 0.5703, 0.6625], ["Hf", 0.4326, 0.7356, 0.6453], ["Hf", 0.2013, 0.8957, 0.0493], ["O", 0.904, 0.3213, 0.8985], ["O", 0.3639, 0.8134, 0.1227], ["O", 0.6271, 0.191, 0.0873], ["Hf", 0.9833, 0.1265, 0.1118], ["Hf", 0.2494, 0.2057, 0.9863], ["Hf", 0.4437, 0.4484, 0.1836], ["O", 0.4083, 0.5344, 0.6496], ["O", 0.3765, 0.2909, 0.1014], ["Hf", 0.3491, 0.0352, 0.7554], ["Hf", 0.8157, 0.2911, 0.7407], ["O", 0.1634, 0.2916, 0.8208], ["O", 0.7727, 0.8018, 0.448], ["O", 0.2437, 0.9311, 0.8642], ["O", 0.1869, 0.7151, 0.9733], ["Hf", 0.7123, 0.3279, 0.1887], ["O", 0.9525, 0.1576, 0.7301], ["Hf", 0.549, 0.7968, 0.1007], ["Al", 0.9883, 0.1234, 0.3842], ["O", 0.3625, 0.2044, 0.8394], ["O", 0.2321, 0.3775, 0.6022], ["O", 0.0324, 0.912, 0.7069], ["O", 0.9971, 0.453, 0.3041], ["O", 0.7446, 0.4693, 0.7836], ["Hf", 0.7539, 0.9573, 0.3406], ["O", 0.8901, 0.0083, 0.4795], ["Hf", 0.0211, 0.6406, 0.32], ["O", 0.0904, 0.9774, 0.1691], ["O", 0.9108, 0.5872, 0.4687], ["Hf", 0.6878, 0.6554, 0.3518], ["O", 0.5438, 0.2957, 0.2737], ["O", 0.8308, 0.7285, 0.681], ["O", 0.988, 0.2535, 0.488], ["O", 0.8757, 0.2932, 0.1309], ["Hf", 0.9523, 0.6704, 0.0152], ["O", 0.6546, 0.8573, 0.9591], ["O", 0.27, 0.4845, 0.8979], ["O", 0.6876, 0.8168, 0.2319], ["O", 0.3146, 0.0597, 0.0835], ["Hf", 0.3399, 0.388, 0.7686], ["O", 0.5814, 0.6463, 0.7616], ["O", 0.0078, 0.8403, 0.9387], ["O", 0.6109, 0.4533, 0.0866], ["Al", 0.1271, 0.9021, 0.3107], ["O", 0.8832, 0.0544, 0.2546], ["O", 0.4741, 0.0917, 0.5869], ["Al", 0.3168, 0.6205, 0.9807], ["O", 0.5175, 0.6522, 0.2494], ["O", 0.2263, 0.118, 0.6269], ["Hf", 0.3223, 0.7081, 0.2836], ["O", 0.3874, 0.444, 0.3481], ["O", 0.3093, 0.5639, 0.1381], ["O", 0.9011, 0.6824, 0.1843], ["O", 0.3833, 0.6871, 0.471], ["O", 0.6061, 0.0539, 0.3462], ["O", 0.3339, 0.8987, 0.6209], ["Hf", 0.3144, 0.5025, 0.4868], ["O", 0.9954, 0.404, 0.6951], ["O", 0.5854, 0.859, 0.6652], ["O", 0.1466, 0.7609, 0.2114], ["O", 0.7775, 0.6543, 0.9391], ["O", 0.545, 0.9818, 0.1088], ["Hf", 0.0553, 0.4195, 0.8986], ["Hf", 0.6035, 0.4846, 0.6404], ["Hf", 0.0964, 0.2446, 0.6429], ["Hf", 0.9578, 0.0066, 0.8428], ["O", 0.3078, 0.7087, 0.7729], ["O", 0.6929, 0.1747, 0.8221], ["Hf", 0.7077, 0.7849, 0.7977], ["Hf", 0.8689, 0.3941, 0.4263], ["O", 0.8478, 0.0497, 0.9932], ["Hf", 0.623, 0.5312, 0.9186], ["O", 0.0537, 0.2212, 0.262], ["Hf", 0.632, 0.0478, 0.6876], ["O", 0.3932, 0.1381, 0.3598], ["O", 0.1105, 0.2996, 0.0551], ["Hf", 0.3045, 0.026, 0.4764], ["O", 0.7415, 0.4889, 0.3033], ["O", 0.1941, 0.5909, 0.3742], ["Hf", 0.1367, 0.766, 0.7894], ["O", 0.5181, 0.0176, 0.8341], ["O", 0.5187, 0.4121, 0.8198], ["O", 0.093, 0.0813, 0.9621], ["O", 0.7562, 0.2608, 0.3634], ["O", 0.7809, 0.4207, 0.5825], ["O", 0.7101, 0.1789, 0.5861], ["Hf", 0.6594, 0.0535, 0.9716], ["O", 0.1253, 0.0345, 0.4106], ["O", 0.7843, 0.9572, 0.7691], ["O", 0.0197, 0.5041, 0.0629], ["Hf", 0.572, 0.2129, 0.4506], ["Hf", 0.4688, 0.1291, 0.1894], ["Al", 0.0231, 0.3684, 0.1745], ["O", 0.0254, 0.8093, 0.4015], ["O", 0.0107, 0.6006, 0.838], ["O", 0.2902, 0.8852, 0.3551], ["O", 0.5166, 0.3494, 0.5517], ["O", 0.4859, 0.6439, 0.9858], ["O", 0.0608, 0.695, 0.6285], ["Hf", 0.9352, 0.8412, 0.5535]]}, "run_times": ["r²SCAN and HSE06 on the channel's crystal in our DFT code (4 atoms): 11 s on 16 vCPUs (Intel Xeon).", "melt, quench and vibrations of the glass with PET-MAD, 6 runs (103 atoms): 2,058 to 2,235 s each on 4 vCPUs (AMD EPYC).", "r²SCAN relaxation of the glass in our DFT code, 6 runs (103 atoms): 117 to 565 s each on 16 vCPUs (AMD EPYC, Intel Xeon).", "levels of the glass in our DFT code, once with HSE06 and twice with dielectric-dependent PBE0, 6 runs (103 atoms): 446 to 1,844 s each on 16 vCPUs (AMD EPYC, Intel Xeon).", "melt and quench of the insulator on the channel with PET-MAD, 10 runs (286 atoms): 1,303 to 2,314 s each on 16 vCPUs (AMD EPYC).", "r²SCAN relaxation of the stack in our DFT code, 10 runs (376 atoms): 416 to 977 s each on 16 vCPUs (AMD EPYC)."]}